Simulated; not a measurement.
{"formula": "Ce(CN2)F", "space_group": "Cmcm", "property": "magnetic ground state among collinear orders", "method": {"name": "r²SCAN", "program": "dft", "known_error": "On compounds of Ce, Yb and the actinides in our tests, it told rightly whether a magnet has a net moment or is an antiferromagnet in 29 of 41, and gave moments to 30 of 43 that have no magnetic order. Its competing phases and elements may have used any of our builds. Put on one zero, their energies agreed within 0.13 meV per atom in nine of ten, but about one magnetic run in fifty ended in another state."}, "notes": ["The moments are spins alone, and a site's is that within a sphere whose radius is about 0.4 of its atom's shortest bond.", "r²SCAN leaves the 4f electron of trivalent Ce at the Fermi level, which can make an insulator a metal. A partly filled 4f shell has several states in r²SCAN, and a calculation can end in one that is up to 0.1 eV per atom above the lowest.", "The moment on Ce is the spin alone, without the orbital moment, which opposes the spin and is usually larger."], "caution": "Some of these results are doubtful; see the notes after them.", "values": {"magnetic_order": "antiferromagnetic", "kind_of_order_is_decided_in_this_method": false, "net_moment_μB_per_formula_unit": 0.0, "site_moments_μB": {"Ce": [0.95, -0.95]}, "list_of_orders_from_another_structure_or_filling": [{"order": "the ground state's order (spins opposed in all of the Ce–Ce pairs at 3.78 Å, half at 4.34 Å, half at 4.83 Å and half at 5.63 Å)", "energy_meV_per_magnetic_atom": -37}, {"order": "spins opposed in all of the Ce–Ce pairs at 3.78 Å, half at 4.34 Å, half at 4.83 Å and all at 5.63 Å", "energy_meV_per_magnetic_atom": -15.3}, {"order": "parallel spins", "energy_meV_per_magnetic_atom": 0}, {"order": "spins opposed in none of the Ce–Ce pairs at 3.78 Å, none at 4.34 Å, all at 4.83 Å and all at 5.63 Å", "energy_meV_per_magnetic_atom": 0.0}]}, "structure": {"cell": {"a": 3.789, "b": 8.762, "c": 7.796}, "sites": [["Ce", "4c", 0, 0.2752, 0.25], ["C", "4a", 0, 0, 0], ["N", "8f", 0, 0.131, 0.5533], ["F", "4c", 0, 0.5864, 0.25]], "relaxed_in": "r²SCAN", "starting_structure": "a calculated one from the Open Quantum Materials Database"}, "ground_state": {"method": "r²SCAN", "program": "dft", "energy_above_hull_meV_per_atom": 0}, "notes_on_the_results": {"notes": ["By their coarse meshes of k-points, the list's energies can be several meV off.", "The magnetic order is undecided, since the lowest states are too close to rank with confidence. One of them has a net moment of 1.0 μB per formula unit, and the values are for another. Spins are opposed in all of the Ce–Ce pairs at 3.79 Å and in half at 4.36 Å. The spins form alternating (111) layers, 3.2 Å apart.", "This is the lowest state found from 11 collinear starts. The list's distances and energies, per Ce, are from rougher runs with fewer k-points, on the structure to which parallel spins first relaxed. With the two compared states relaxed and with the full k-points, this state lies 0.3 meV per Ce below parallel spins. The gap depends on the order: in r²SCAN and on the same k-points, another state, with a net moment of 1.0 μB per formula unit, has a gap that is 0.17 eV narrower. The list leaves out further states, from +0.1 up.", "Parallel spins gain 43 meV per Ce by a distortion that changes the crystal's symmetry, to which an opposed order led, and the comparison allows for that. Much of that gain may come from another filling of the f orbitals, and not from the atoms' moves.", "The list is from before parallel spins gained 43 meV per Ce, so its differences hold much of that gain, and aren't couplings of the spins.", "Beside the open 4f shell of trivalent Ce, the gap in r²SCAN usually opens at the 4f levels, and one of this size was typically a third of HSE06's in our tests."]}}